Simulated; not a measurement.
{"what": "The least recoil energy that knocks S off a surface, as in sputtering and in the ion step of plasma atomic layer etching", "surface": "a monolayer of MoS₂, then modified (S replaced by 2 O: 12 in the cell, or 8.6 per nm²)", "kick": "It's given to the S atom, and not to the ligands that hang on it, along the outward normal.", "series": "Other records change the material, its ending, the modifier, its coverage, the kicked atoms or the angle.", "method": "Born–Oppenheimer molecular dynamics in plane-wave PAW DFT, with r²SCAN in VASP, a cutoff of 400 eV and no dipole correction. It has Γ alone, Gaussian smearing of 0.08 eV, whose free energy it follows, and the PAW files Mo, O and S.", "search": "The kicked atoms are given one common velocity, and the rest start still, at 0 K. Velocity Verlet moves them on VASP's forces, with no thermostat and a time step that keeps each move under about 0.1 Å. As bonds stretch, the electrons are solved again from spin-polarised starts, and a lower state is taken. A trial near the threshold then goes back to about where that state became the lower. The energy that it still gains is added to the outward motion of the kicked atoms and their ligands. A trial ends once the leading atom has turned back, or has come clear, with whatever it carries, by 2.5 Å more than the covalent radii's sum and at least 4 Å, or by 0.8 Å less once it's over the whole slab and pulled by under 0.2 eV/Å. One that does neither in 1.6 ps or 700 steps, or that nears the slab's next image, counts as not leaving. One that is clear counts as leaving if it has energy to spare. That is its kinetic energy along the normal, less the binding that remains and the numerical drift of the total energy, of which a hot molecule, or one with atoms that weren't kicked, is charged only its rise's share. The binding comes from the slab and the fragment calculated apart, each neutral and as it stands. Kicks are tried until one that takes it off and one that doesn't lie within 6%. That assumes that a stronger kick never does less, which can fail where the atom runs into others or can take them with it. Where that seemed likely, a weaker kick was tried too.", "limits": "This is one site and one direction, and counts only the first flight. What leaves is taken to be neutral, and the electrons stay in their lowest state that was found. Their total spin is free to change, which a real flight may be too quick for, and would then cost more. There are no vibrations, which would spread the threshold, and no spin–orbit coupling, which would lower it for a heavy open-shell atom. It isn't the ion energy at which sputtering begins, since an ion passes on only part of its energy, and that has to be turned outwards.", "check_against_measurements": "Three thresholds in r²SCAN were checked against electron-beam damage. A threshold's largest part is the energy to free an atom, which was checked by 24 elements' cohesive energies, without zero-point or spin–orbit terms. In r²SCAN those are a mean of 0.36 eV (6%) off, and the differences between elements 0.51 eV (25%), of which 94% have the right sign. The three thresholds meet the marks that were set beforehand, and those differences miss theirs, of 20%. Neither check has a surface of this sort, so it's unchecked.", "slab": "Mo₁₆O₂₄S₂₀, over 140 Å². The sheet has the bulk crystal's lattice, and hangs free. The modified layer is the lowest, in r²SCAN+rVV10 in our DFT code, of those that learned potentials proposed after 24,280 trial structures. A plasma leaves a layer that is less ordered, and often thicker. Its lattice is r²SCAN+rVV10's, from our DFT code. Its free atoms were relaxed in r²SCAN in VASP, to a largest force of 0.04 eV/Å.", "threshold_in_r²SCAN": {"eV": 0.822, "between_eV": [0.7813, 0.8243], "found": "where the spare energy vanishes, by interpolation", "the_S_leaves_just_above_it_as": "SO₃"}, "the_kicked_atoms": {"about": "In r²SCAN, before the kick. Bonds are judged by distance, up to 1.25 times the covalent radii's sum, but none is counted between a compound's cations, and only one for an H on a non-metal. Bader's charges scatter by about 0.1 e between like atoms.", "kicked_mass_Da": 32.1, "depth_of_the_S_under_the_highest_atom_Å": 0.8, "bonds_to_the_rest_Å": {"S–O": [1.41, 1.41, 1.49, 1.8], "S–Mo": [2.96]}, "Bader_charges_e": {"the_kicked_S": 3.74, "mean_of_the_atoms_that_hold_it": {"Mo": 1.84, "O": -1.2}}, "the_slab's_gap_on_these_k_points_eV": 0.8}, "frozen_removal_energy": {"about": "The energy to take the kicked atoms far away with every atom frozen, theirs and the slab's, as single points on the r²SCAN structure. The slab and the free atoms are each neutral, and each the lowest that a few starting spins led to. The other methods start from r²SCAN's electronic states, and only rVV10 has long-range dispersion. Nothing relaxes, so it's more than a desorption energy.", "eV": {"r²SCAN": 14.09, "r²SCAN+rVV10": 14.22, "PBEsol": 15.24, "RPBE": 13.11, "HSE06": 14.58}, "the_methods": "agree that it costs energy", "spread_eV": 2.13, "spread_%_of_r²SCAN's": 15.2, "moments_in_r²SCAN_μB": {"free S": 2, "the slab that is left": 5.98}}, "trials_in_r²SCAN": [{"kick_eV": 0.7813, "outcome": "SO₃ comes clear, but would fall back", "after_fs": 791, "steps_calculated": 265, "highest_rise_of_its_centre_with_any_ligands_still_near_it_Å": 2.43, "spare_eV": -0.04, "gained_by_changes_of_spin_state_eV": 0.02, "drift_of_the_total_energy_%_of_the_kick": 38.2}, {"kick_eV": 0.8243, "outcome": "SO₃ leaves", "after_fs": 395, "steps_calculated": 133, "highest_rise_of_its_centre_with_any_ligands_still_near_it_Å": 1.97, "binding_that_remains_eV": 0.02, "spare_eV": 0.0, "gained_by_changes_of_spin_state_eV": 0.02, "drift_of_the_total_energy_%_of_the_kick": 19.3}, {"kick_eV": 0.8696, "outcome": "SO₃ leaves", "after_fs": 272, "steps_calculated": 92, "highest_rise_of_its_centre_with_any_ligands_still_near_it_Å": 1.66, "kinetic_energy_along_the_normal_eV": 0.09, "binding_that_remains_eV": 0.03, "spare_eV": 0.04, "gained_by_changes_of_spin_state_eV": 0.02, "drift_of_the_total_energy_%_of_the_kick": 14.1}, {"kick_eV": 0.9174, "outcome": "SO₃ leaves", "after_fs": 257, "steps_calculated": 87, "highest_rise_of_its_centre_with_any_ligands_still_near_it_Å": 1.68, "kinetic_energy_along_the_normal_eV": 0.11, "binding_that_remains_eV": 0.02, "spare_eV": 0.07, "gained_by_changes_of_spin_state_eV": 0.02, "drift_of_the_total_energy_%_of_the_kick": 15.6}, {"kick_eV": 0.9679, "outcome": "SO₃ leaves", "after_fs": 242, "steps_calculated": 82, "highest_rise_of_its_centre_with_any_ligands_still_near_it_Å": 1.72, "binding_that_remains_eV": 0.04, "spare_eV": 0.07, "gained_by_changes_of_spin_state_eV": 0.02, "drift_of_the_total_energy_%_of_the_kick": 15.3}, {"kick_eV": 1.135, "outcome": "SO₃ leaves", "after_fs": 200, "steps_calculated": 68, "highest_rise_of_its_centre_with_any_ligands_still_near_it_Å": 1.68, "binding_that_remains_eV": 0.03, "spare_eV": 0.18, "drift_of_the_total_energy_%_of_the_kick": 9.1}, {"kick_eV": 1.892, "outcome": "SO₃ leaves", "after_fs": 139, "steps_calculated": 48, "highest_rise_of_its_centre_with_any_ligands_still_near_it_Å": 1.8, "kinetic_energy_along_the_normal_eV": 0.68, "binding_that_remains_eV": 0.02, "spare_eV": 0.61, "gained_by_changes_of_spin_state_eV": 0.03, "drift_of_the_total_energy_%_of_the_kick": 5.9}, {"kick_eV": 3.154, "outcome": "SO₃ leaves", "after_fs": 117, "steps_calculated": 42, "highest_rise_of_its_centre_with_any_ligands_still_near_it_Å": 2.06, "kinetic_energy_along_the_normal_eV": 1.24, "binding_that_remains_eV": 0.02, "spare_eV": 1.11, "drift_of_the_total_energy_%_of_the_kick": 6.8}, {"kick_eV": 5.257, "outcome": "SO₃ leaves", "after_fs": 138, "steps_calculated": 57, "highest_rise_of_its_centre_with_any_ligands_still_near_it_Å": 2.84, "kinetic_energy_along_the_normal_eV": 1.39, "spare_eV": 1.26, "drift_of_the_total_energy_%_of_the_kick": 3.9}, {"kick_eV": 8.762, "outcome": "SO₃ leaves", "after_fs": 85, "steps_calculated": 47, "highest_rise_of_its_centre_with_any_ligands_still_near_it_Å": 2.24, "kinetic_energy_along_the_normal_eV": 2.45, "binding_that_remains_eV": 0.09, "spare_eV": 2.41, "gained_by_changes_of_spin_state_eV": 0.04, "drift_of_the_total_energy_%_of_the_kick": -1.2}, {"kick_eV": 12.01, "outcome": "SO₃ leaves", "after_fs": 89, "steps_calculated": 57, "highest_rise_of_its_centre_with_any_ligands_still_near_it_Å": 2.9, "kinetic_energy_along_the_normal_eV": 3.55, "binding_that_remains_eV": 0.03, "spare_eV": 3.49, "drift_of_the_total_energy_%_of_the_kick": 0.5}, {"kick_eV": 20.02, "outcome": "SO₂ leaves", "after_fs": 44, "steps_calculated": 42, "highest_rise_of_its_centre_with_any_ligands_still_near_it_Å": 2.29, "kinetic_energy_along_the_normal_eV": 8.98, "binding_that_remains_eV": 0.02, "spare_eV": 8.88, "gained_by_changes_of_spin_state_eV": 0.1, "drift_of_the_total_energy_%_of_the_kick": 0.6}], "the_slowest_flight_that_left": {"about": "In r²SCAN, after the kick of 0.8243 eV. The rise, the kinetic energy and the pull are along the normal, for the centre of mass of the kicked atoms with any ligands that hung on them, less any that have broken away. Their moment is that within the PAW spheres, which hold only part of it.", "columns": ["fs", "rise_Å", "kinetic_energy_eV", "the_cell's_potential_energy_eV", "pull_back_eV_per_Å", "moment_μB"], "rows": [[62.04, 0.51, 0.16, 0.37, 0.37, 0.0], [143.04, 1.0, 0.13, 0.4, -0.12, 0.0], [254.04, 1.5, 0.03, 0.54, -0.52, 0.0]], "as_SO₃_comes_clear": {"angle_from_the_normal_deg": 7, "kinetic_energy_of_its_sideways_motion_eV": 0.0, "kinetic_energy_of_its_rotation_and_vibration_eV": 0.18, "kinetic_energy_of_the_slab_eV": 0.2, "largest_move_of_an_atom_of_the_slab_Å": 0.31}}, "least_energy_of_a_particle_that_could_give_the_kick": {"about": "By the kinematics of one elastic head-on collision, from the r²SCAN threshold. They hold only for one direct hit from behind the atom, as by an electron that has crossed a thin foil, and aren't thresholds for a plasma's ions.", "an_ion_eV": {"He": 2.08, "Ne": 0.867, "Ar": 0.832, "Kr": 1.03, "Xe": 1.3}, "an_electron_keV": 11.9}, "tests_of_the_method": {"The frozen removal energy in r²SCAN on a shifted 2×2 mesh": {"eV": 14.11, "difference_eV": 0.03, "difference_%": 0.2}}, "structure": {"about": "In Å, with atoms counted from 0.", "cell": [[12.693, 0.0, 0.0], [-6.346, 10.992, 0.0], [0.0, 0.0, 19.3]], "symbols": ["S", "S", "S", "S", "S", "S", "S", "S", "S", "S", "S", "S", "S", "S", "S", "S", "Mo", "Mo", "O", "O", "O", "Mo", "Mo", "Mo", "Mo", "Mo", "Mo", "S", "S", "O", "O", "O", "O", "O", "O", "O", "O", "O", "S", "Mo", "Mo", "Mo", "Mo", "Mo", "Mo", "S", "O", "O", "O", "O", "O", "O", "O", "O", "Mo", "Mo", "O", "O", "O", "O"], "positions": [[1.522, 0.88, 1.935], [-0.145, 3.657, 2.063], [-1.631, 6.384, 2.021], [-3.201, 9.234, 2.207], [4.732, 0.845, 1.901], [3.128, 3.658, 1.769], [1.57, 6.398, 1.686], [0.045, 9.186, 1.839], [7.946, 0.908, 1.991], [6.392, 3.676, 1.821], [4.842, 6.468, 1.81], [3.206, 9.172, 1.978], [11.066, 0.737, 2.282], [9.514, 3.688, 2.285], [7.934, 6.422, 2.209], [6.297, 9.201, 2.292], [3.13, 1.879, 3.4], [1.607, 4.645, 3.364], [1.682, 1.247, 4.67], [4.515, 6.241, 4.519], [0.735, 4.926, 7.033], [-4.813, 10.378, 3.847], [0.104, 7.341, 3.367], [-1.448, 10.005, 3.549], [3.108, 7.196, 3.328], [6.148, 7.147, 3.731], [4.63, 9.687, 3.946], [-3.196, 9.261, 6.469], [-1.65, 11.938, 5.021], [-2.344, 8.883, 5.072], [2.966, 8.719, 4.637], [8.002, 8.284, 4.23], [0.158, 9.08, 4.568], [-4.19, 10.209, 5.87], [-3.731, 8.01, 6.865], [-2.26, 9.934, 7.291], [5.666, 8.557, 5.048], [-0.346, -0.027, 4.686], [3.183, 3.746, 4.937], [0.105, 1.775, 3.62], [-1.421, 4.68, 3.91], [6.221, 1.858, 3.423], [4.702, 4.564, 3.312], [9.137, 1.884, 3.881], [7.645, 4.507, 3.714], [-0.159, 3.975, 6.492], [0.322, 3.808, 4.77], [6.069, 3.59, 4.548], [11.028, 2.599, 4.286], [9.547, 0.008, 4.446], [-1.488, 4.513, 6.08], [-0.175, 2.638, 6.951], [8.701, 3.293, 5.001], [9.448, 5.517, 4.297], [-2.978, 7.398, 3.813], [1.573, 9.995, 3.566], [1.161, 11.933, 4.65], [7.119, 5.965, 4.933], [-1.191, 6.593, 4.675], [1.59, 6.386, 4.444]], "held_atoms": [], "kicked_atoms": [45], "direction_of_the_kick": [0, 0, 1], "moves_of_over_0.2_Å_by_the_end_of_the_trial_at_0.8243_eV": {"S 0": [-0.08, -0.01, 0.19], "S 12": [-0.04, 0.19, 0.14], "O 20": [0.01, 0.04, 1.93], "Mo 39": [-0.04, 0.2, 0.23], "S 45": [-0.12, 0.03, 2.26], "O 48": [-0.04, 0.02, 0.26], "O 50": [-0.08, -0.19, 3.22], "O 51": [0.13, 0.01, 1.4]}}, "run_times": ["r²SCAN relaxation in VASP (60 atoms): 1,520 s on 16 vCPUs (AMD EPYC).", "single point in VASP (r²SCAN), 16 runs (56 to 60 atoms): 104 to 1,416 s each on 16 vCPUs (AMD EPYC, Intel Xeon).", "single points of a free atom or molecule in VASP, in several spin states (r²SCAN), 13 runs (1 to 4 atoms): 37 to 221 s each on 16 vCPUs (AMD EPYC, Intel Xeon).", "a leg of a r²SCAN trajectory in VASP, 30 runs (60 atoms): 990 to 5,636 s each on 16 vCPUs (AMD EPYC, Intel Xeon).", "single points in VASP (r²SCAN, r²SCAN+rVV10, PBEsol, RPBE), 2 runs (59 to 60 atoms): 237 to 445 s each on 16 vCPUs (AMD EPYC, Intel Xeon).", "single points of a free atom or molecule in VASP, in several spin states (r²SCAN, r²SCAN+rVV10, PBEsol, RPBE) (1 atoms): 101 s on 16 vCPUs (AMD EPYC).", "r²SCAN single point in VASP, with Bader's charges by critic2 (60 atoms): 157 s on 16 vCPUs (AMD EPYC).", "single points in VASP (r²SCAN, HSE06), 2 runs (59 to 60 atoms): 492 to 1,487 s each on 16 vCPUs (AMD EPYC, Intel Xeon).", "single points of a free atom or molecule in VASP, in several spin states (r²SCAN, HSE06) (1 atoms): 87 s on 16 vCPUs (AMD EPYC)."]}